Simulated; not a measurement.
{"formula": "SrEuCdO2Cl2", "space_group": "Cm", "property": "magnetic ground state among collinear orders", "method": {"name": "r²SCAN", "program": "dft", "known_error": "On compounds whose moments are Eu's in our tests, it told rightly whether a magnet has a net moment or is an antiferromagnet in 40 of 65, gave a net moment to 25 of the 51 antiferromagnets, and gave moments to all 6 that have no magnetic order. Its competing phases and elements may have used any of our builds. Put on one zero, their energies agreed within 0.13 meV per atom in nine of ten, but about one magnetic run in fifty ended in another state."}, "notes": ["The moments are spins alone, and a site's is that within a sphere whose radius is about 0.4 of its atom's shortest bond.", "A label such as O1 counts that element's sites, in the structure's order.", "The polarisation is averaged over about 0.1 eV.", "r²SCAN can make the volume of a compound of divalent Eu 5% too small.", "Going by its formulas, the lowest mixture of competing phases holds more trivalent Eu than the crystal does. r²SCAN binds that ion too weakly, and so puts the crystal too low against that mixture, by up to about 40 meV per atom.", "r²SCAN can choose the wrong magnetic order in a metal."], "caution": "Some of these results are doubtful; see the notes after them.", "values": {"magnetic_order": "ferromagnetic", "kind_of_order_is_decided_in_this_method": false, "net_moment_μB_per_formula_unit": 6.99, "magnetisation_T": 0.54, "site_moments_μB": {"Eu": 6.65, "O1": -0.04}, "list_of_orders": [{"order": "parallel spins", "energy_meV_per_magnetic_atom": 0}, {"order": "spins opposed in none of the Eu–Eu pairs at 3.92 Å, none at 6.41 Å, all at 6.92 Å and all at 7.38 Å", "energy_meV_per_magnetic_atom": 0.9}, {"order": "spins opposed in none of the Eu–Eu pairs at 3.92 Å, all at 6.41 Å, none at 6.92 Å and all at 7.38 Å", "energy_meV_per_magnetic_atom": 1.2}, {"order": "spins opposed in none of the Eu–Eu pairs at 3.92 Å, all at 6.41 Å, all at 6.92 Å and none at 7.38 Å", "energy_meV_per_magnetic_atom": 1.6}, {"order": "spins opposed in all of the Eu–Eu pairs at 3.92 Å, half at 6.41 Å, half at 6.92 Å and all at 7.38 Å", "energy_meV_per_magnetic_atom": 5.3}]}, "structure": {"cell": {"a": 12.212, "b": 3.916, "c": 7.379, "beta": 121.92}, "sites": [["Sr", "2a", 0, 0, 0], ["Eu", "2a", 0.3923, 0, 0.5064], ["Cd", "2a", 0.195, 0, 0.7488], ["O", "2a", 0.0098, 0, 0.6776], ["O", "2a", 0.3792, 0, 0.8161], ["Cl", "2a", 0.6166, 0, 0.3893], ["Cl", "2a", 0.7699, 0, 0.1097]], "relaxed_in": "r²SCAN", "starting_structure": "a calculated one from the Open Quantum Materials Database"}, "ground_state": {"method": "r²SCAN", "program": "dft", "energy_above_hull_meV_per_atom": 133}, "notes_on_the_results": {"notes": ["By their coarse meshes of k-points, the list's energies can be several meV off.", "The magnetic order is undecided, since the lowest states are too close to rank with confidence. One of them has opposed spins and no net moment, and the values are for another.", "This is the lowest state found from six collinear starts. The list's distances and energies, per Eu, are from rougher runs with fewer k-points, on the structure relaxed from parallel spins. With the full k-points, and relaxed only where that promised a gain, the best other state lies 0.7 meV per Eu higher. The list leaves out further states, from +5.5 up.", "It isn't a half-metal: the minority spin has a gap of 3.98 eV, but the Fermi level lies 0.22 eV above it. r²SCAN puts europium's filled 4f states too high, which often closes a gap, and then makes its magnetic order and spin polarisation unreliable. In that functional the crystal's electrons nearly fill whole bands, so the real one may well be a semiconductor."]}}